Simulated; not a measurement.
{"step": "CH3CH2OH* → CH3CHOH* + H*", "covered_by": "CO*, 8 in the cell, or 7.8 a nm²", "face": "Ir(111)", "about": "Part of a network of reactions for the thermal atomic layer deposition of Ir on itself. The slab was cut from the crystal at rev-vdW-DF2's lattice (a = 3.859 Å), and is 11.1 Å thick, with its lowest 67% of atoms held. In rev-vdW-DF2's tests of this slab with Cl, CO and an adatom, a finer k-mesh than the energies' moved an energy of adsorption by up to 0.02 eV (1.0%), a wider cell (where the site was the same) by 0.05 eV (2.3%), and more held layers by 0.06 eV (2.9%), where the percentages are of those energies' mean size.", "method": "Plane-wave PAW DFT in our DFT code. rev-vdW-DF2 made the structures and vibrations, from starts that learned potentials proposed, and r²SCAN+rVV10, optB88-vdW and RPBE are single points on those structures. optB88-vdW is close kin to rev-vdW-DF2, so their agreement shows little. RPBE has no dispersion, so it binds large fragments too weakly, to the slab and to each other. A star marks what is adsorbed. Energies are electronic, with no zero-point energy unless they say so. PET-MAD ran with D3 dispersion. The slab is Ir96, with its lowest 64 atoms held, in a cell of 1.03 nm² by 30 Å, with a dipole correction. Its k-mesh is 2×2 shifted for structures and 3×3 shifted for energies, which are extrapolated from a Gaussian smearing of 0.2 eV. Each energy had a search for lower electronic states. rev-vdW-DF2's also tested for a magnet, and the other methods have spin only where it found one. In a bond or a structure the slab's atoms are marked (s) and the layer's (l), and z is from the slab's highest atom under the layer alone. Atoms count as bonded within 1.22 times the sum of their covalent radii plus 0.1 Å, and hollows of different stacking aren't told apart. Wavenumbers are with the slab held still, so by the reduced mass the stretch of a bond to one of its atoms is too low, by up to about half where that atom is much the lighter. The layer is held still too, so the stretch of a heavy atom's bond to one of its light atoms can be several times too low. The layer's copies are spectators, and whatever the equation names is added to them. Every structure has that same count, which stay whole on the slab but are arranged anew, and its energy is taken against the layer alone, as its own search arranged it, which needn't be the lowest way. What is added can squeeze the spectators into the rest of a small cell, which can cost more than on a wide face at this coverage. Only a metal atom that is added, bare or in a complex, may bond to spectators, and not if one of its ligands is their like. Any other bond to one counts as another species, and so as another step. Whether such a layer would form, or last at a process's temperature, isn't tested here. Each reactant and product is at its lowest found, in a cell of its own with the whole layer.", "the_layer_alone_in_rev-vdW-DF2": {"copies_by_their_bonds": {"C to 1 Ir": 8}}, "search": "The learned potential PET-MAD began 18 scans and 40 guesses with the bonds half made, tried tops in 112 further arrangements of the spectators, and refined the lowest. DFT tried 3 of its lowest paths, and a lower one may exist. Moves between sites, of the spectators too, are taken to be faster than the step.", "known_errors": ["Against 15 barriers of small molecules on Ru, Rh, Ir and NiAl, derived from measurements (three are those of functionals that match molecular beams, one of them RPBE), the mean absolute error was 0.41 eV (46% of the mean size) in rev-vdW-DF2, 0.50 (55%) in r²SCAN+rVV10, 0.35 (39%) in optB88-vdW and 0.16 (18%) in RPBE. On average rev-vdW-DF2 put the 7 from the gas 0.56 eV (77%) too low, the 5 splittings on the surface 0.29 eV (31%) too low and the 3 recombinations 0.28 eV (22%) too high. In rev-vdW-DF2, 29 differences between them of over 0.2 eV (0.87 on average) were 58% off, and 86% had the right sign. So rev-vdW-DF2 missed our pass mark (0.2 eV and 25%, with differences under 50% off and 85% right in sign). RPBE met it. Trends between faces are barely tested. No measured case had a halogen, a precursor or a large ligand, or was on Mo or a silicide.", "That check is of clean faces. Among spectators only two values were checked, water's binding among O on Ru and CO's barrier to burning among O on Rh (with 0.44 of a layer, against the measured 0.5), and the mean absolute error was 0.18 eV (20% of the mean size) in rev-vdW-DF2, 0.33 (37%) in r²SCAN+rVV10, 0.18 (21%) in optB88-vdW and 0.27 (30%) in RPBE. These are too few for a pass.", "A lower arrangement may exist. A fragment that is no step's reactant has seldom had such a start.", "Of 161 random states and tops on covered faces, a search twice as long from another seed found one lower by over 0.1 eV for 29 (18%), by 1.12 eV at most, and only a higher one for 25. It found one for 1 of the 2 that had none.", "In 14 random cases with no spin in the narrower cells, VASP's r²SCAN+rVV10 gave the saddles' heights over their two ends within 0.008 eV of this program's on average (1.0% of their mean size), and 0.04 eV at worst."], "outcome": "The top is a saddle that was converged on DFT's forces, with a negative curvature along its mode. DFT relaxations from its two sides gave the structures before and after it. Those could stop at 0.05 eV/Å, so either may be a shelf and no true minimum.", "top_above_the_reactants_eV": {"covered": {"r²SCAN+rVV10": 1.03, "optB88-vdW": 1.2, "RPBE": 1.45}, "clean": {"rev-vdW-DF2": 0.66, "r²SCAN+rVV10": 0.7, "optB88-vdW": 0.75, "RPBE": 0.69}}, "top_above_the_free_molecule_eV": {"covered": {"r²SCAN+rVV10": 0.22, "optB88-vdW": 0.57, "RPBE": 2.11, "signs": "agree"}, "clean": {"rev-vdW-DF2": -0.12, "r²SCAN+rVV10": -0.3, "optB88-vdW": -0.08, "RPBE": 0.72}}, "top_above_the_products_eV": {"covered": {"r²SCAN+rVV10": 1.01, "optB88-vdW": 0.94, "RPBE": 0.72}, "clean": {"r²SCAN+rVV10": 1.06, "optB88-vdW": 0.92, "RPBE": 0.69}}, "reaction_energy_eV": {"covered": {"rev-vdW-DF2": 0.17, "r²SCAN+rVV10": 0.02, "optB88-vdW": 0.26, "RPBE": 0.74, "range": "0.72 eV, 242% of their mean size (0.24 eV without RPBE)", "signs": "too near zero to tell"}, "clean": {"rev-vdW-DF2": -0.24, "r²SCAN+rVV10": -0.35, "optB88-vdW": -0.18, "RPBE": 0.0}}, "rise_of_the_top_from_the_clean_face_eV": {"r²SCAN+rVV10": 0.52, "RPBE": 1.39, "signs": "agree"}, "rates": {"about": "By transition-state theory, at kT/h over the highest in free energy of the top and the two sides, with no tunnelling, diffusion or count of equivalent paths. Where two fragments meet, a constant is per site, and is to be multiplied by both coverages. The adsorbate's atoms vibrate harmonically on a rigid slab, with imaginary modes and those under 50 cm⁻¹ raised to that, which understates the entropy of what is loosely bound. They leave out the layer's own vibrations and the entropy of its arrangements.", "°C": [200, 300, 400], "forward": {"rev-vdW-DF2_zero_point_change_to_the_top_eV": -0.17, "rev-vdW-DF2_prefactor_over_the_top_at_300_°C_per_s": "1.8e+12", "log10_rate_constant_per_s": {"rev-vdW-DF2": [2.5, 4.3, 5.5], "r²SCAN+rVV10": [3.0, 4.7, 5.9], "optB88-vdW": [1.2, 3.2, 4.6], "RPBE": [-1.4, 1.0, 2.7], "range": [4.4, 3.7, 3.2], "range_without_RPBE": [1.8, 1.5, 1.3]}}, "backward": {"rev-vdW-DF2_zero_point_change_to_the_top_eV": -0.07, "rev-vdW-DF2_prefactor_over_the_top_at_300_°C_per_s": "2.5e+13", "log10_rate_constant_per_s": {"rev-vdW-DF2": [4.3, 6.0, 7.2], "r²SCAN+rVV10": [3.3, 5.1, 6.4], "optB88-vdW": [4.0, 5.7, 6.9], "RPBE": [6.4, 7.7, 8.6], "range": [3.1, 2.6, 2.2], "range_without_RPBE": [1.0, 0.9, 0.8]}}, "from_the_gas": {"about": "Of an ideal gas that is trapped at every collision, and then either leaves or takes this step, on 15 sites a nm². It assumes a free way to where the path begins, which may be a ready hole in the layer, so the real chance may be orders of magnitude lower.", "collisions_per_site_and_s_at_10_Pa": [12000.0, 11000.0, 10000.0], "log10_chance_per_collision_if_the_way_in_is_free": {"rev-vdW-DF2": [-9.5, -8.6, -7.9], "r²SCAN+rVV10": [-6.3, -5.9, -5.6], "optB88-vdW": [-9.9, -8.9, -8.2], "RPBE": [-26.4, -22.5, -19.7], "range": [20.1, 16.6, 14.1], "range_without_RPBE": [3.6, 3.0, 2.6]}}}, "in_rev-vdW-DF2": {"apart": {"CH3CH2OH*": "O to 1 Ir", "CH3CHOH*": "C to 1 Ir; O to 1 Ir", "H*": "H to 1 Ir"}, "along_the_path": {"before": {"eV_against_the_top_on_the_structures_mesh": -1.04, "parting_C5–H6_Å": 1.1, "bonded": "O to 1 Ir"}, "top": {"eV_against_the_top_on_the_structures_mesh": 0.0, "parting_C5–H6_Å": 1.52, "bonded": "C to 1 Ir; H to 1 Ir; O to 1 Ir"}, "after": {"eV_against_the_top_on_the_structures_mesh": -0.56, "parting_C5–H6_Å": 2.35, "bonded": "C to 1 Ir; H to 3 Ir; O to 1 Ir"}}, "at_the_top": {"bonds_to_the_slab_Å": {"C5–Ir(s)": [2.37], "H6–Ir(s)": [1.69], "O8–Ir(s)": [2.34]}, "own_bonds_Å": {"C1–H2": 1.09, "C1–H3": 1.1, "C1–H4": 1.1, "C1–C5": 1.52, "C5–H7": 1.1, "C5–O8": 1.45, "O8–H9": 0.98}, "bader_charge_e": 0.12, "bader_charges_e": {"C1": 0.04, "H2": 0.05, "H3": 0.04, "H4": 0.03, "C5": 0.31, "H6": 0.03, "H7": 0.07, "O8": -1.04, "H9": 0.59}, "work_function_eV": {"the_layer_alone": 6.23, "with_it": 5.61}, "wavenumbers_cm-1": "868i 101 137 169 220 233 286 385 453 475 589 826 938 993 1036 1092 1218 1315 1363 1423 1428 1753 2951 3005 3034 3074 3523", "to_the_nearest_spectators_Å": ["H9–O(l) 2.04", "H2–O(l) 2.36", "H3–O(l) 2.56"], "structure_Å": "C1 0.00 0.00 3.23; H2 -1.06 0.29 3.21; H3 0.61 0.90 3.09; H4 0.23 -0.43 4.22; C5 0.34 -1.03 2.16; H6 0.04 0.01 1.11; H7 -0.09 -2.02 2.37; O8 1.77 -1.10 2.04; H9 2.10 -1.89 2.52; Ir(s) -0.34 -1.10 -0.10; Ir(s) 2.32 -1.11 -0.24; O(l) 3.04 -3.66 2.91; O(l) -2.79 -1.29 2.94; O(l) -0.65 3.12 2.93"}}, "notes": ["In RPBE the reactant lies above the free molecule at this structure, so barriers and rates from that state mean little there."], "run_times": ["a search for a fragment's layers with the learned potential PET-MAD (136 atoms): 3,047 s on 16 vCPUs (AMD EPYC).", "anneals by molecular dynamics, and relaxations with a learned potential, and not DFT (112 atoms): 83 s on one shared H100.", "relaxations with a learned potential, and not DFT (112 atoms): 2 s on one shared H100.", "rev-vdW-DF2 relaxation of a slab in our DFT code, 5 runs (112 atoms): 79 to 119 s each on 16 vCPUs (AMD EPYC).", "rev-vdW-DF2 single point on a slab in our DFT code, with a search for lower electronic states, 4 runs (112 to 121 atoms): 76 to 1,524 s each on 16 vCPUs (AMD EPYC, Intel Xeon).", "a search for a fragment's poses with the learned potential PET-MAD (105 atoms): 680 s on 16 vCPUs (AMD EPYC).", "a search for a step's saddles with the learned potential PET-MAD, 2 runs (105 to 121 atoms): 1,580 to 2,381 s each on 16 vCPUs (AMD EPYC, Intel Xeon).", "a search for a fragment's poses among spectators with the learned potential PET-MAD (121 atoms): 579 s on 16 vCPUs (Intel Xeon).", "rev-vdW-DF2 search for a saddle and its ends in our DFT code, with the learned potential PET-MAD choosing the steps (121 atoms): 2,254 s on 16 vCPUs (Intel Xeon).", "r²SCAN+rVV10 single point on a slab in our DFT code, with a search for lower electronic states, 2 runs (112 to 121 atoms): 306 to 468 s each on 16 vCPUs (AMD EPYC, Intel Xeon).", "optB88-vdW single point on a slab in our DFT code, with a search for lower electronic states, 2 runs (112 to 121 atoms): 125 to 135 s each on 16 vCPUs (Intel Xeon).", "RPBE single point on a slab in our DFT code, with a search for lower electronic states, 2 runs (112 to 121 atoms): 60 to 62 s each on 16 vCPUs (AMD EPYC).", "rev-vdW-DF2 force constants of an adsorbate by finite differences in our DFT code, 2 runs (121 atoms): 714 to 1,890 s each on 16 vCPUs (AMD EPYC, Intel Xeon)."]}